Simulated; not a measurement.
{"formula": "Rb2ZnNp2S6", "space_group": "C2/m", "property": "relaxed structure and formation energy", "method": {"name": "r²SCAN+rVV10", "program": "dft", "known_error": "On compounds of Pa to Cm in our tests, with or without rVV10, it missed over 50 measured formation enthalpies by 0.07 to 0.08 eV per atom and 147 volumes by 2.2% on average."}, "notes": ["A learned potential took the relaxation's first steps, and DFT finished it. No distortion of lower symmetry was looked for, except any that an order of spins or orbitals brings, so the crystal may be unstable against one.", "The values with spin–orbit coupling rest on a further run, with no atom moved and the spins started along c. All the others leave it out. With Pa to Cm we haven't tested the coupling's effect on the formation energy against measurement, and it can differ much between functionals and between programs.", "The hull is built from a list of measured and predicted phases of these elements, in the same method. Most of those were relaxed by a learned potential and then loosely by DFT, which in a few left the potential's cell as it was.", "In our tests the cohesive energies of Th to Cm missed by up to 1 eV per atom.", "A label such as S1 counts that element's sites, in the structure's order.", "The formation energy is relative to bcc Rb, hcp Zn, α-Np and orthorhombic S₈.", "Our list of phases has no other structure of this formula, so none was compared.", "A partly filled 5f shell has several states in r²SCAN, and a calculation can end in one that is up to 0.1 eV per atom above the lowest, with another gap and another ranking of the magnetic orders.", "The moments on neptunium are the spins alone, without the orbital moment, which opposes the spin and is usually as large or larger. The real moments on neptunium, and their order, may be quite different, or they may vanish.", "Neptunium has no stable isotope, so this crystal is radioactive.", "With spin–orbit coupling a gap in r²SCAN+rVV10 is usually too narrow, so it needn't be nearer the real one than the gap without.", "r²SCAN+rVV10 can choose the wrong magnetic order, or give one to a crystal that really has none."], "values": {"formation_energy_eV_per_atom": -1.543, "energy_above_hull_meV_per_atom": 88, "cohesive_energy_eV_per_atom": 4.42, "band_gap_eV": 1.09, "gap_is_direct": false, "least_direct_gap_eV": 1.15, "density_g_per_cm3": 4.77, "volume_Å3_per_atom": 28.55, "magnetic_order": "antiferromagnetic", "kind_of_order_is_decided_in_this_method": true, "net_moment_μB_per_formula_unit": 0.0, "formation_energy_with_spin_orbit_eV_per_atom": -1.54, "band_gap_with_spin_orbit_eV": 0.96, "dimensions_of_bonding": 3, "is_polar": false, "nearest_neighbours_Å": {"Zn–S": 2.39, "Np–S": 2.66, "Rb–S": 3.28}, "neighbours": {"Rb": "6 S (2 at 3.28, 2 at 3.33 and 2 at 3.34 Å)", "Zn": "6 S (2 at 2.39 and 4 at 2.82 Å, the nearest two 180° apart) [ZnS₆ octahedron, uneven bonds, angles 83 to 97°]", "Np": "6 S (2 at 2.66, 2 at 2.70 and 2 at 2.75 Å) [NpS₆ octahedron, angles 84 to 99°]", "S1": "1 Zn at 2.39 Å, 2 Np at 2.75 Å and 2 Rb at 3.33 Å", "S2": "2 Np at 2.66 and 2.70 Å, 1 Zn at 2.82 Å and 2 Rb at 3.28 and 3.34 Å"}, "shortest_distances_of_other_pairs_Å": {"Rb–Rb": 3.81, "Zn–Np": 3.89, "Np–Np": 3.91}, "lowest_mixture_of_other_formulas": [{"formula": "Rb2NpS3", "space_group": "C2/m", "share_of_atoms": 0.5, "formation_energy_eV_per_atom": -1.73, "structure_is_from": "Alexandria"}, {"formula": "Np3S5", "space_group": "Pnma", "share_of_atoms": 0.182, "formation_energy_eV_per_atom": -2.07, "structure_is_from": "the Materials Project"}, {"formula": "ZnS", "space_group": "F-43m", "share_of_atoms": 0.182, "formation_energy_eV_per_atom": -0.973, "structure_is_from": "the Materials Project"}, {"formula": "RbNp2S6", "space_group": "Immm", "share_of_atoms": 0.136, "formation_energy_eV_per_atom": -1.56, "structure_is_from": "OQMD"}], "energy_above_that_mixture_meV_per_atom": 88}, "structure": {"cell": {"a": 6.666, "b": 12.107, "c": 8.09, "beta": 105.84}, "sites": [["Rb", "4g", 0, 0.1572, 0], ["Zn", "2c", 0, 0, 0.5], ["Np", "4h", 0, 0.3342, 0.5], ["S", "4i", 0.2433, 0, 0.3315], ["S", "8j", 0.2334, 0.1738, 0.6921]], "relaxed_in": "r²SCAN+rVV10", "before_relaxation": {"source": "a calculated one from the Alexandria database", "space_group": "C2/m", "cell": {"a": 6.651, "b": 12.374, "c": 8.144, "beta": 105.18}, "sites": [["Rb", "4g", 0, 0.155, 0], ["Zn", "2c", 0, 0, 0.5], ["Np", "4h", 0, 0.3339, 0.5], ["S", "4i", 0.2442, 0, 0.3387], ["S", "8j", 0.2356, 0.181, 0.6904]]}}, "notes_on_the_results": {"notes": ["Through its 6 S, Zn shares edges with 6 Np. Through its 6 S, Np shares edges with 3 Zn and 3 Np. That count leaves out Rb.", "Its gap is called direct or indirect in the zone of the magnetic cell, which is twice as large as the crystal's primitive cell and folds its bands. r²SCAN puts the filled 5f levels of neptunium too high and the empty ones too low, so the real gap may be much wider than r²SCAN's."]}, "run_times": {"relaxation_and_ground_state": ["The learned potential PET-OMat, first guess at the structure, which DFT may not use (11 atoms): 13 s on 4 vCPUs (AMD EPYC).", "r²SCAN+rVV10 single point (11 atoms, 30 k-points, spin-polarised): 1.7 min on 4 vCPUs (Intel Xeon).", "r²SCAN+rVV10 single point, 17 runs (spin-polarised): from 43 s (11 atoms, 160 k-points, light settings) to 14 min (22 atoms, 96 k-points) on 16 vCPUs, summing to 54 min.", "r²SCAN+rVV10 relaxation, 3 runs (spin-polarised): from 6.7 min (22 atoms, 18 k-points, 8 steps) to 10 min (11 atoms, 120 k-points, 14 steps) on 16 vCPUs (Intel Xeon), summing to 26 min.", "r²SCAN+rVV10 single point with band energies, 3 runs (22 atoms, spin-polarised): from 4.1 min (12 k-points, bands at 16 k-points) to 29 min (96 k-points, bands at 96 k-points) on 16 vCPUs (Intel Xeon), summing to 44 min.", "r²SCAN+rVV10+SOC single point with band energies, 2 runs (22 atoms, 12 k-points): 23 min (bands at 16 k-points) and 49 min (with a search for the band edges over many further k-points) on 16 vCPUs.", "Together these used 52 vCPU-hours."]}}